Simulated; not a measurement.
{"formula": "RbFeScS3", "space_group": "Cmcm", "property": "relaxed structure and formation energy", "method": {"name": "r²SCAN", "program": "dft", "known_error": "On compounds other than oxides and halides in our tests, it missed measured formation enthalpies by 0.06 eV per atom and volumes by 1.6% on average. Its competing phases and elements may have used any of our builds. Put on one zero, their energies agreed within 0.13 meV per atom in nine of ten, but about one magnetic run in fifty ended in another state."}, "notes": ["A learned potential took the relaxation's first steps, and DFT finished it. No distortion of lower symmetry was looked for, except any that an order of spins or orbitals brings, so the crystal may be unstable against one.", "The hull is built from a list of measured and predicted phases of these elements, in the same method. Most of those were relaxed by a learned potential and then loosely by DFT, which in a few left the potential's cell as it was.", "In our tests the cohesive energies of 22 transition metals missed by 0.4 eV per atom on average, and a compound carries its elements' errors in proportion.", "A label such as S1 counts that element's sites, in the structure's order.", "Our list of phases has no other structure of this formula, so none was compared.", "Its gap is called direct or indirect in the zone of the magnetic cell, which is twice as large as the crystal's primitive cell and folds its bands.", "r²SCAN's large moments can open a gap in a chalcogenide or pnictide of Fe, Co or Ni that is really a metal, as FeSe is, though a real gap may also be over twice as wide.", "r²SCAN can choose the wrong magnetic order, or give one to a crystal that really has none.", "r²SCAN puts the magnetic metals Cr, Fe and Co too low in energy beside many of their compounds, so this crystal's energy above the hull may be too high."], "structure": {"cell": {"a": 3.829, "b": 14.859, "c": 9.937}, "sites": [["Rb", "4c", 0, 0.2561, 0.25], ["Fe", "4c", 0, 0.529, 0.25], ["Sc", "4a", 0, 0, 0], ["S", "4c", 0, 0.941, 0.25], ["S", "8f", 0, 0.3868, 0.5577]], "relaxed_in": "r²SCAN", "before_relaxation": {"source": "a calculated one from the Alexandria database", "space_group": "Cmcm", "cell": {"a": 3.846, "b": 14.932, "c": 9.97}, "sites": [["Rb", "4c", 0, 0.2579, 0.25], ["Fe", "4c", 0, 0.5325, 0.25], ["Sc", "4a", 0, 0, 0], ["S", "4c", 0, 0.9438, 0.25], ["S", "8f", 0, 0.3871, 0.5573]]}}, "values": {"formation_energy_eV_per_atom": -1.528, "energy_above_hull_meV_per_atom": 20, "cohesive_energy_eV_per_atom": 4.58, "band_gap_eV": 0.07, "gap_is_direct": true, "least_direct_gap_eV": 0.07, "density_g_per_cm3": 3.32, "volume_Å3_per_atom": 23.56, "magnetic_order": "antiferromagnetic", "kind_of_order_is_decided_in_this_method": true, "net_moment_μB_per_formula_unit": 0.0, "dimensions_of_bonding": 3, "is_polar": false, "nearest_neighbours_Å": {"Fe–S": 2.28, "Sc–S": 2.61, "Rb–S": 3.35}, "neighbours": {"Rb": "8 S (2 at 3.35, 4 at 3.44 and 2 at 3.62 Å)", "Fe": "4 S (2 at 2.28 and 2 at 2.32 Å) and 4 Sc at 3.17 Å [FeS₄ tetrahedron]", "Sc": "6 S (4 at 2.61 and 2 at 2.63 Å) and 4 Fe at 3.17 Å [ScS₆ octahedron, angles 86 to 94°]", "S1": "2 Fe at 2.32 Å (111° apart), 2 Sc at 2.63 Å and 2 Rb at 3.35 Å", "S2": "1 Fe at 2.28 Å, 2 Sc at 2.61 Å and 3 Rb (2 at 3.44 and 1 at 3.62 Å)"}, "shortest_distances_of_other_pairs_Å": {"Rb–Rb": 3.83, "Fe–Fe": 3.83, "Sc–Sc": 3.83, "Rb–Fe": 3.88}, "lowest_mixture_of_other_formulas": [{"formula": "RbFe2S3", "space_group": "Cmcm", "share_of_atoms": 0.4, "formation_energy_eV_per_atom": -0.931, "structure_is_from": "the Materials Project"}, {"formula": "RbSc3S5", "space_group": "Pnma", "share_of_atoms": 0.3, "formation_energy_eV_per_atom": -2.147, "structure_is_by_analogy": true}, {"formula": "RbScS2", "space_group": "R-3m", "share_of_atoms": 0.267, "formation_energy_eV_per_atom": -1.994}, {"formula": "Fe", "share_of_atoms": 0.033}], "energy_above_that_mixture_meV_per_atom": 20}, "notes_on_the_results": {"notes": ["Through its 4 S, Fe shares edges with 4 Sc, and corners with 2 Fe (Fe–S–Fe 111°). Through its 6 S, Sc shares edges with 4 Fe and 2 Sc, and corners with 2 Sc (Sc–S–Sc 141°). That count leaves out Rb.", "The formation energy is relative to bcc Rb, ferromagnetic bcc Fe, hcp Sc (ferromagnetic in r²SCAN, unlike the real metal; the moments lower that metal by about 40 meV per Sc atom) and orthorhombic S₈."]}, "run_times": {"relaxation_and_ground_state": ["The learned potential PET-OMat, first guess at the structure, which DFT may not use (12 atoms): 10 s on 4 vCPUs (AMD EPYC).", "r²SCAN single point, 2 runs (12 atoms): 17 s (48 k-points, spin-polarised) and 25 s (160 k-points, light settings) on 4 vCPUs (Intel Xeon).", "r²SCAN single point, 12 runs (spin-polarised): from 12 s (12 atoms, 160 k-points, light settings) to 89 s (24 atoms, 80 k-points, light settings) on 16 vCPUs (Intel Xeon), summing to 7.8 min.", "r²SCAN relaxation, 2 runs (spin-polarised): 19 s (12 atoms, 144 k-points, 5 steps) and 37 s (24 atoms, 72 k-points, 4 steps) on 16 vCPUs (Intel Xeon).", "r²SCAN single point with band energies, 2 runs (24 atoms, 160 k-points, spin-polarised): 46 s (bands at 5 k-points) and 2.5 min (bands at 161 k-points) on 16 vCPUs (Intel Xeon).", "Together these used 3.3 vCPU-hours."]}}